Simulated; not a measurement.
{"formula": "Au6In3Al", "space_group": "P2_1/m", "property": "electric field gradients and quadrupole couplings", "method": {"name": "r²SCAN", "program": "dft", "known_error": "These runs use's own PAW data, which differ from the ground state's."}, "notes": ["The gradients are for atoms at rest. Vzz is the tensor's principal value of largest size. A coupling is the size of eQVzz/h, for the isotope's tabulated quadrupole moment Q (Stone, IAEA, INDC(NDS)-0833, 2021). A site's number counts its element's sites in the structure's order.", "Spin–orbit coupling is left out, which can move the gradients at and beside Au and In. In our tests it moved some heavy elements' by next to nothing, and Bi's in Bi₂Se₃ by over half."], "caution": "Some of these results are doubtful; see the notes after them.", "structure": {"cell": {"a": 10.742, "b": 3.724, "c": 11.148, "beta": 116.34}, "sites": [["Au", "2e", 0.0775, 0.25, 0.2059], ["Au", "2e", 0.1463, 0.25, 0.8509], ["Au", "2e", 0.2607, 0.25, 0.5441], ["Au", "2e", 0.3929, 0.25, 0.0873], ["Au", "2e", 0.701, 0.25, 0.6447], ["Au", "2e", 0.8839, 0.25, 0.3633], ["In", "2e", 0.3929, 0.25, 0.8279], ["In", "2e", 0.4995, 0.25, 0.366], ["In", "2e", 0.8309, 0.25, 0.9401], ["Al", "2e", 0.9319, 0.25, 0.6118]], "relaxed_in": "r²SCAN", "starting_structure": "a calculated one from the Alexandria database"}, "values": {"sites": {"Au1": {"Vzz_1e21_V_per_m2": -7.73, "asymmetry": 0.58, "Vzz_axis": "at 81° to its shortest bond (to Al)", "isotope": "197Au", "quadrupole_coupling_size_MHz": 102, "highest_NQR_line_MHz": 53.9}, "Au2": {"Vzz_1e21_V_per_m2": -15.6, "asymmetry": 0.11, "Vzz_axis": "along its bonds to Al and Au", "isotope": "197Au", "quadrupole_coupling_size_MHz": 206, "highest_NQR_line_MHz": 103}, "Au3": {"Vzz_1e21_V_per_m2": -5.45, "asymmetry": 0.4, "Vzz_axis": "along c", "isotope": "197Au", "quadrupole_coupling_size_MHz": 72.1, "highest_NQR_line_MHz": 37.0}, "Au4": {"Vzz_1e21_V_per_m2": -27.2, "asymmetry": 0.01, "Vzz_axis": "towards a neighbouring Au", "isotope": "197Au", "quadrupole_coupling_size_MHz": 359, "highest_NQR_line_MHz": 180}, "Au5": {"Vzz_1e21_V_per_m2": -8.04, "asymmetry": 0.02, "Vzz_axis": "at 33° to its shortest bond (to Al)", "isotope": "197Au", "quadrupole_coupling_size_MHz": 106, "highest_NQR_line_MHz": 53.2}, "Au6": {"Vzz_1e21_V_per_m2": -12.6, "asymmetry": 0.8, "Vzz_axis": "at 29° to its shortest bond (to Al)", "isotope": "197Au", "quadrupole_coupling_size_MHz": 167, "highest_NQR_line_MHz": 92.1}, "In1": {"Vzz_1e21_V_per_m2": 8.86, "asymmetry": 0.47, "isotope": "115In", "quadrupole_coupling_size_MHz": 165, "highest_NQR_line_MHz": 27.1}, "In2": {"Vzz_1e21_V_per_m2": -6.17, "asymmetry": 0.29, "isotope": "115In", "quadrupole_coupling_size_MHz": 115, "highest_NQR_line_MHz": 19.1}, "In3": {"Vzz_1e21_V_per_m2": -6.92, "asymmetry": 0.61, "isotope": "115In", "quadrupole_coupling_size_MHz": 129, "highest_NQR_line_MHz": 20.9}, "Al": {"Vzz_1e21_V_per_m2": -1.13, "asymmetry": 0.52, "isotope": "27Al", "quadrupole_coupling_size_MHz": 4.01, "highest_NQR_line_MHz": 1.15}}}, "ground_state": {"method": "r²SCAN", "program": "dft", "energy_above_hull_meV_per_atom": 52, "magnetic_order": "none"}, "notes_on_the_results": {"notes": ["At Au1, a coarser mesh of k-points changes the gradient by 7%.", "At Au3, a coarser mesh of k-points changes the gradient by 8%.", "At Au5, a coarser mesh of k-points changes the gradient by 5%.", "By Löwdin's projections in the DFT code, Au2's d orbitals hold 9.68 electrons, and dxy + dx²−y² − (dxz + dyz)/2 − dz² is +0.05, with z along the axis of Vzz; Au4's d orbitals hold 9.65 electrons, and dxy + dx²−y² − (dxz + dyz)/2 − dz² is +0.04, with z along the axis of Vzz; Au6's d orbitals hold 9.66 electrons, and dxy + dx²−y² − (dxz + dyz)/2 − dz² is +0.02, with z along the axis of Vzz. These counts move charge from anions to cations, so they compare only between sites with like neighbours, and to about 0.03 electron. A positive imbalance makes Vzz more positive, but uneven p orbitals, which aren't counted, often outweigh it.", "The gradient at Au1, Au2, Au3, Au4, Au5 and Au6 is less sure than the known error says. Those of linear gold(I) were 11 to 38% too small, and those of square-planar gold(III) up to 1.9 mm/s off, most of all where the measured one is near zero.", "At In1, In2, In3 and Al, a coarser mesh of k-points may change the gradient by up to a quarter, or by 0.04 × 10²¹ V/m² where it is small."]}, "run_times": {"this_property": ["r²SCAN single point with electric field gradients (20 atoms, 480 k-points): 82 s on 16 vCPUs (Intel Xeon).", "r²SCAN single point with electric field gradients on a coarser k-mesh as a check (20 atoms, 216 k-points): 2.6 min on 4 vCPUs (Intel Xeon).", "r²SCAN single point (20 atoms, 240 k-points): 55 s on 16 vCPUs (Intel Xeon).", "Together these used 47 vCPU-minutes."]}}